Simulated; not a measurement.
{"material": "amorphous Ta₀.₈Nb₀.₂O₁.₅₂N₀.₆₅ on monolayer MoS₂", "family": "amorphous insulators on monolayer channels", "design": {"channel": "MoS2", "host": "Ta", "guest": "Nb", "share": 0.2, "nitrogen": 0.3}, "what": "band alignment of amorphous Ta₀.₈Nb₀.₂O₁.₅₂N₀.₆₅ and monolayer MoS₂, as the mean of 16 stacks", "method": "A stack is periodic, with one perfect trigonal prismatic sheet of 12 formula units between the two faces of a film of the insulator. The film was melted and quenched alone by the learned potential PET-MAD, with every mass set to 25 u, and four hydrogens on each face, which extra anions balance (two H₂O in an oxide). Restraints kept it within 21 Å, the anions apart, and each hydrogen on an anion near its face. That potential, with D3's dispersion, laid the sheet on the film and set the stack's height. Then r²SCAN+rVV10 relaxed its atoms for up to about eight steps at Γ, and r²SCAN at one other k-point lined up the sheet and the film's middle by the potentials at their atoms. The insulator's edges are medians over 6 cells of the glass alone, which PET-MAD quenched and r²SCAN relaxed. They are from PBE0 with 1/ε∞ of exact exchange, in one snapshot of PET-MAD's zero-point and 300 K vibrations. The sheet is cut from the 2H crystal, as r²SCAN+rVV10 relaxes that. Its edges are the free sheet's in HSE06, each moved as spin–orbit coupling moves r²SCAN's. The code is our DFT code, but for the crystal, the spin–orbit shifts and the glass's ε∞, which are VASP's. The optical permittivity is from r²SCAN in VASP.", "check_against_measurements": {"summary": "This method failed its check, against 20 barriers for holes by photoemission on MoS₂ and WS₂ of one or more layers. A change of insulator was 1.31 eV off (root mean square), where 0.5 was allowed and predicting no change gives 1.28. The values were 1.0 eV off, and the worst, one each of TiO₂ and ZnO, 2.5 eV. Three changes of channel on silica were 0.95 eV off, against 0.57. Six conduction edges by internal photoemission were from 0.4 eV too low to 1.4 eV too high. These figures are from before hydrogen was tethered to the anions in the melt. The channel's gap, which the barrier for electrons subtracts, is unchecked, as are the density, the permittivity and the bonds.", "properties": {}}, "caveats": ["The barriers rest on the dipoles of the film's faces, which the potential and the assumed amount of hydrogen set, and the standard errors leave that out. The potential feels no long-range field, and nothing keeps a film unpolarised. So a stack's barriers are for the film's middle, between faces whose own can differ by 2 eV. An insulator that is grown on a sheet may meet it quite differently, and its screening of the sheet's gap isn't included.", "A stack has a gap if r²SCAN gives it over 0.3 eV at its one k-point. The others are averaged in, and the mean is unsound if they are the majority.", "By our own rule, a cell is partly crystallised if its cations' strongest Bragg peak is over half a perfect crystal's. Glassy ones have 0.15 to 0.4 of it, and some lie between.", "The hybrid's gaps of these glasses can miss those of real films by about 2 eV either way. Silica's is 9.9 eV against a measured 8.9 (Afanas'ev and Stesmans, 2000).", "The quick quench leaves defects in some films, such as molecules of water, or silicon with under four anions."], "percent_of_stacks_with_a_gap": 100.0, "channel_gap_ev": 2.088, "values": {"electron_barrier_ev": 0.465, "hole_barrier_ev": 1.091, "insulator_gap_ev": 3.644, "density_g_cm3": 6.972, "optical_permittivity": 5.204}, "standard_errors_of_sampling": {"electron_barrier_ev": 0.125, "hole_barrier_ev": 0.125, "insulator_gap_ev": 0.066, "density_g_cm3": 0.083, "optical_permittivity": 0.062}, "standard_deviation_between_stacks_ev": 0.438, "with_the_glass_edges_from": {"r2scan": {"electron_barrier_ev": 0.011, "hole_barrier_ev": 0.626}, "hse06": {"electron_barrier_ev": 0.344, "hole_barrier_ev": 1.097}, "dielectric_dependent_pbe0_at_rest": {"electron_barrier_ev": 0.536, "hole_barrier_ev": 1.232}}, "partly_crystallised_but_counted_with_the_rest": {"stacks": "0 of 16", "cells_of_the_glass": "0 of 6"}, "estimate_for_four_sheets": {"how": "No such stack was calculated. Four free sheets' edges are placed by the potentials at their outermost sheet's atoms, in the monolayer's line-up. They are from a 6×6 k-mesh, which can widen the gap by about 0.1 eV.", "electron_barrier_ev": 0.473, "hole_barrier_ev": 1.631, "channel_gap_ev": 1.541}, "definitions": "The barrier for holes is the channel's valence edge less the insulator's, and that for electrons is the insulator's conduction edge less the channel's. By our own rule, the glass's valence edge passes over one filled level for every 20 anions, which in oxides usually puts it 0.2 to 0.7 eV under the highest, and with nitrogen can put it further. Its conduction edge passes over up to as many empty levels that are spread over fewer than ten atoms.", "run_times": ["r²SCAN and HSE06 on the channel in our DFT code, 2 runs (3 to 12 atoms): 8 to 30 s each on 16 vCPUs (AMD EPYC, Intel Xeon).", "melt, quench and vibrations of the glass with PET-MAD, 6 runs (95 atoms): 1,629 to 1,989 s each on 4 vCPUs (AMD EPYC).", "r²SCAN relaxation of the glass in our DFT code, 6 runs (95 atoms): 158 to 408 s each on 16 vCPUs (AMD EPYC, Intel Xeon).", "levels of the glass in our DFT code, once with HSE06 and twice with dielectric-dependent PBE0, 6 runs (95 atoms): 181 to 330 s each on 16 vCPUs (AMD EPYC, Intel Xeon).", "melt and quench of the film with PET-MAD, 16 runs (123 atoms): 749 to 2,502 s each on 4 vCPUs (AMD EPYC, Intel Xeon).", "relaxation of the sheet on the film with PET-MAD and D3, 16 runs (159 atoms): 162 to 1,075 s each on 4 vCPUs (AMD EPYC, Intel Xeon).", "r²SCAN+rVV10 relaxation of the stack in our DFT code, 16 runs (159 atoms): 79 to 148 s each on 16 vCPUs (AMD EPYC, Intel Xeon)."]}